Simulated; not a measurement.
{"film": "amorphous In–Ga–Zn oxide (In:Ga:Zn = 1:3:2)", "defect": "one H in an oxygen vacancy", "series": "Single H atoms in oxygen vacancies in amorphous In–Ga–Zn oxide (In:Ga:Zn = 1:3:2), from site to site", "method": "Plane-wave PAW DFT in our DFT code, at the one k-point (¼, ¼, ¼) and at the film's own fixed lattice. r²SCAN found the structures, with the middle of a smooth cutoff at 330 eV in the searches and then at 540 eV. HSE06, DD-PBE0 and HISS are single points at those structures, at 510 eV. DD-PBE0 has 1/ε∞ = 0.294 of exact exchange, by the film's calculated ε∞, and HISS is a double range-separated hybrid. An even number of electrons was relaxed without spin, and then tested for a lower magnetic state in r²SCAN, but in the hybrids only at saddles with a narrow gap. \"HSE06, relaxed\" is no single point, but has each structure converged again in HSE06. At each charge DFT relaxed starting structures about the site, and for a full shell that stayed there a learned potential proposed more. The lowest form at the site was taken, which needn't be the lowest in the cell. Where hops were searched, it then settled, step by step, into any lower minimum that it reaches with its electrons kept, either over less than 0.2 eV or, if that minimum is no hop away, by a way no higher than its lowest hop. Values are for the settled form unless they say otherwise. Only forms with the H on metal were searched, and a hydroxyl beside trapped electrons may lie lower. Further electrons count as the defect's if a metal within 4.2 Å of the H has a good share of them, so their trap may be a new bond beside it. Some starts at −1 moved metals or an O by 1 to 3 Å to make room for one, and how fast such a form arises is unknown. The learned potential followed up only the first round of those starts, and only where that gave a new or lower form. A formation energy has the Fermi level at the conduction edge, counts O from ½O₂ and H from ½H₂ at rest, and has Kumagai and Oba's correction for a charge's images. A level (q/q′) is the Fermi level at which those charges tie. Levels are counted from the same method's conduction edge in the perfect cell, with its atoms at rest, so a negative one is in the gap and a positive one in the band. That edge is at Γ, from a 2×2×2 mesh. Electrons that spread over more than a quarter of the atoms are the band's, and give no value. Atoms' shares and charges, lengths and harmonic wavenumbers are r²SCAN's. A free energy adds the ideal gas and three modes for each atom that comes or goes, and no other change in the film's vibrations or edges. To see whether the glass itself had relaxed, each full shell's form was undone, with any missing O put back in the best of up to 25 holes. A form one hop away wasn't, and may include such a gain. It's the end of one of the lowest few hops, and others may end lower. In, Ga and Zn count as bonded to O within 2.65, 2.35 and 2.5 Å, and to H within 2.45, 2.2 and 2.25. A bond to O is broken or made if it passes that by 0.15 Å on both sides. Coordinates are in Å from the O, the vacant site, the H or the middle of two H.", "film's_making": "The film is modelled by 8 cubic, periodic and stoichiometric cells of 168 atoms, with no surface and no hydrogen of their own. A learned potential cooled each from a melt, at 10 K/ps from 1,900 to 700 K, at no pressure. r²SCAN relaxed the cells to zero pressure, though a cube keeps a shear stress of about 1 GPa, and aged them: it put a vacancy (neutral, and +2) or a proton at each O, or a hydride beside each metal atom, relaxed, undid that and relaxed again, and kept any form that was over 0.04 eV lower with no O–O or metal–metal bond. A wider search can still find lower ones. A sputtered or ALD film isn't made so, and its structure may differ.", "known_errors": "At 34 sites r²SCAN's search was repeated with twice the effort and another seed. Of their 60 forms, 49 kept their energy within 0.05 eV. Seven came out lower, by up to 0.4 eV (about 30% of r²SCAN's gap), and four higher, by up to 0.75. Forms in five compositions were relaxed again in cells eight times as large, in r²SCAN at the lower cutoff and with no new search. Some bare vacancies then gave their electrons to the band, and fell by 0.4 to 1.5 eV (30% of r²SCAN's gap or more), so the small cell can hold forms that a film wouldn't. They were all three neutral ones whose filled level lay within 0.3 eV of the conduction edge, three of 13 from there to 0.7, and seven of nine at +1 within 0.6, but none of 13 deeper forms. With electrons kept at the defect, 39 levels moved by 0.05 eV (root mean square; 4% of that gap), and 81 formation energies by 0.06, but 20 others, in which more than five atoms move over 0.5 Å, by 0.18 (15%). At the same structures, 16 r²SCAN levels differed in VASP by 0.04 eV, and 40 formation energies by 0.07 (root mean squares; 3 and 5% of the gap). From each method's conduction edge, 29 levels lay on average 0.57 eV higher in r²SCAN than in the RPA with G₀W₀'s edge, and 0.40 higher in HSE06 (19 and 14% of G₀W₀'s gap). DD-PBE0's and HISS's differed from the RPA's by 2 and 5% of it (root mean squares), though their gaps are 17% wider. Those tests were made before starts that rearrange the film were added at −1. With about twice the starts, that form's energy then stayed within 0.05 eV at 11 of 16 sites, fell at two, by up to 0.7 eV (about half of r²SCAN's gap), and rose at three, by up to 0.5. In cells eight times as large, 20 forms with two electrons trapped beside one H were relaxed again too. Five of the nine whose filled level lay over r²SCAN's conduction edge or within 0.3 eV of it gave them to the band, but none of 11 deeper ones. With their electrons kept, their levels moved by 0.05 eV (root mean square; 3% of r²SCAN's gap). ", "lab_check": "We found no measured thermodynamic level or formation energy of this defect in an amorphous film, so those and their trends with composition are unchecked. In crystalline ZnO, r²SCAN makes H on an O site a shallow donor, as is observed. Five of hydrogen's harmonic wavenumbers in crystalline ZnO and In₂O₃ were 5.3% from measured ones in r²SCAN (root mean square, with the stretches' anharmonicity taken out), which just misses our bar of 5%. This defect's two were 8% low and 5% high. HSE06's gap of amorphous InGaZnO₄ is 21% under measured ones, and DD-PBE0's and HISS's are 8 to 9% over.", "cell": {"atoms": "In12 Ga36 Zn24 O96", "side_Å": 12.84, "film's_density_g/cm³": 5.48}, "site": "cell 8, site 142 (Ga3), an O that was chosen at random, apart from its cell's others", "that_O_in_the_perfect_film": {"its_metals_(and_how_many_O_each_has)": "Ga at 1.85 Å (4 O), Ga at 1.87 Å (4 O), Ga at 1.89 Å (4 O)", "Bader_charge_e": -1.33, "electron's_potential_energy_over_the_mean_at_O_eV": -1.08, "atoms_within_3.5_Å_xyz": "O 0.00 0.00 0.00; Ga -1.00 1.06 1.14; Ga 1.86 -0.02 0.19; Ga -0.55 -1.33 -1.22; O 0.34 -0.69 -2.71; O 2.42 -1.71 0.45; O -0.35 0.94 2.83; O -2.34 -1.13 -1.51; O -2.79 0.73 0.92; O -0.85 2.84 0.63; O -1.39 -1.67 2.15; O 2.46 1.03 1.56; O -0.23 -3.02 -0.66; O 2.79 1.00 -1.03; Ga -1.16 2.88 -1.24; Ga -3.23 0.38 -0.83; O 0.39 2.67 -2.09; Ga -0.27 -0.90 3.33"}, "cell's_gap_eV": {"r²SCAN": 1.59, "HSE06": 2.72, "DD-PBE0": 3.86, "HISS": 3.68, "HSE06, relaxed": 2.79}, "calculated_static_permittivity_in_the_correction": 11.3, "charges": [{"charge": "+1", "starting_structures": "29", "hydrogen_is": "H on metal", "hydrogen": [{"nearest_O_Å": 2.77, "its_metals": "Ga at 1.67 Å (3 O), Ga at 1.74 Å (3 O)", "Bader_charge_e": -0.45}], "from_the_chosen_site_Å": 0.28, "film's_change": {"furthest_move": "Ga by 1.57 Å", "move_over_0.5_Å": "2 Ga, 2 O, 1 Zn and 1 In", "bonds_broken": "2 In–O and 1 Ga–O", "bonds_made": "3 Ga–O and 1 Zn–O"}, "atoms_within_3.5_Å_xyz": "H 0.00 0.00 0.00; Ga -0.77 0.92 1.17; Ga -0.30 -1.25 -1.16; O 0.58 -0.61 -2.64; O -2.10 -1.11 -1.50; O -2.59 0.66 0.93; O -1.07 -1.55 2.11; O -0.66 2.69 0.65; O 0.15 -2.90 -0.57; O -0.06 0.93 2.84; Ga -3.07 0.36 -0.81; Ga -1.01 2.79 -1.19; O 0.55 2.50 -2.03; O 2.86 -1.49 0.61; O 2.80 1.13 1.45; Ga 0.06 -0.89 3.38", "H's_wavenumbers_cm⁻¹": [1688, 891, 644], "formation_energy_eV": {"r²SCAN": 4.59, "HSE06": 4.66, "DD-PBE0": 5.18, "HISS": 5.35, "HSE06, relaxed": 4.68}, "of_which_the_images'_correction_in_r²SCAN_eV": 0.06, "a_lower_form_one_hop_away": {"hop": "from H on metal to a hydroxyl", "barrier_in_r²SCAN_eV": 1.34, "formation_energy_eV": {"r²SCAN": 3.88, "HSE06": 3.88, "DD-PBE0": 4.44, "HISS": 4.72, "HSE06, relaxed": 3.9}}, "to_add_for_a_free_energy_eV": {"note": "Those two gases can't be in equilibrium together. In H₂, water sets a far lower potential for O, which wasn't calculated."}}, {"charge": "0", "starting_structures": "11, of which 2 gave electrons to the conduction band", "hydrogen_is": "H on metal", "hydrogen": [{"nearest_O_Å": 2.241, "its_metals": "Ga at 1.55 Å (3 O), Ga at 2.00 Å (4 O)", "Bader_charge_e": -0.42}], "trapped_electrons": {"of_the_highest_filled_level": "Ga with 3 O has 28% (and gains 0.49 e), Zn with 3 O has 17% (and gains 0.20 e)", "closest_of_those_metals": "Ga–Zn at 2.74 Å, against 3.18 in the perfect film"}, "from_the_chosen_site_Å": 0.38, "film's_change": {"furthest_move": "O by 1.23 Å", "move_over_0.5_Å": "1 O, 2 Zn and 1 Ga", "bonds_broken": "3 Zn–O", "bonds_made": "2 Ga–O and 2 Zn–O"}, "trapped_electrons'_Kohn–Sham_level_eV": {"r²SCAN": -0.62, "HSE06": -1.29, "DD-PBE0": -2.33, "HISS": -1.94, "HSE06, relaxed": -1.19}, "formation_energy_eV": {"r²SCAN": 5.45, "HSE06": 5.45, "DD-PBE0": 5.55, "HISS": 5.95, "HSE06, relaxed": 5.43}}, {"charge": "−1", "starting_structures": "55, of which 7 gave electrons to the conduction band, 2 went to another place or bonding and 4 trapped their charge elsewhere in the film", "hydrogen_is": "H on metal", "hydrogen": [{"nearest_O_Å": 2.543, "its_metals": "Ga at 1.60 Å (3 O), Zn at 1.82 Å (3 O)", "Bader_charge_e": -0.43}], "trapped_electrons": {"in_a_bond_whose_level_is_mixed_with_r²SCAN's_highest_valence_state,_or_lies_under_it": "Ga with 3 O (and gains 0.54 e), Ga with 3 O (and gains 0.72 e)", "closest_of_those_metals": "Ga–Ga at 2.50 Å, against 3.20 in the perfect film"}, "from_the_chosen_site_Å": 2.18, "film's_change": {"furthest_move": "O by 1.57 Å", "move_over_0.5_Å": "2 O and 2 Ga", "bonds_broken": "1 In–O and 1 Zn–O", "bonds_made": "1 Ga–O and 1 Zn–O"}, "atoms_within_3.5_Å_xyz": "H 0.00 0.00 0.00; Ga -0.54 0.20 -1.49; Zn -0.86 -1.06 1.20; O 2.45 0.63 0.25; O -1.30 0.47 2.25; O -0.72 -1.50 -2.12; O -2.25 0.87 -1.52; Ga 1.69 2.30 0.08; O 0.41 1.21 -2.72; O 0.37 -2.31 1.99; O -2.46 -1.85 0.50; Zn 2.44 -0.29 2.00; Ga -0.50 3.22 0.84; Zn -2.08 -2.55 -1.19", "H's_wavenumbers_cm⁻¹": [1750, 936, 625], "trapped_electrons'_Kohn–Sham_level_eV": {"HSE06": -2.29, "DD-PBE0": -3.34, "HISS": -3.01, "HSE06, relaxed": -2.29}, "formation_energy_eV": {"r²SCAN": 5.09, "HSE06": 4.79, "DD-PBE0": 4.42, "HISS": 4.89, "HSE06, relaxed": 4.75}, "of_which_the_images'_correction_in_r²SCAN_eV": 0.15, "to_add_for_a_free_energy_eV": {"note": "Those two gases can't be in equilibrium together. In H₂, water sets a far lower potential for O, which wasn't calculated."}}], "level_(+1/−1)_from_the_conduction_edge_eV": {"r²SCAN": 0.25, "HSE06": 0.06, "DD-PBE0": -0.38, "HISS": -0.23, "HSE06, relaxed": 0.03}, "that_level_with_the_lower_forms_one_hop_away_eV": {"r²SCAN": 0.6, "HSE06": 0.45, "DD-PBE0": -0.01, "HISS": 0.09, "HSE06, relaxed": 0.43}, "stable_charge_at_the_conduction_edge,_before_any_hop": {"r²SCAN": "+1", "HSE06": "+1", "DD-PBE0": "−1", "HISS": "−1", "HSE06, relaxed": "+1"}, "those_methods_agree_on_it": false, "formation_energy_of_this_site's_vacancy_with_no_H,_before_any_settling_elsewhere,_by_charge_eV": {"+2": {"r²SCAN": 3.81, "HSE06": 4.05, "DD-PBE0": 5.03, "HISS": 5.08, "HSE06, relaxed": 4.08}, "0": {"r²SCAN": 4.45, "HSE06": 4.31, "DD-PBE0": 4.42, "HISS": 4.81}}, "energy_of_filling_it_from_H₂,_for_each_H,_with_electrons_at_the_conduction_edge_eV": {"from charge 0 to +1": {"r²SCAN": 0.14, "HSE06": 0.35, "DD-PBE0": 0.76, "HISS": 0.53}, "from charge +2 to +1": {"r²SCAN": 0.79, "HSE06": 0.62, "DD-PBE0": 0.15, "HISS": 0.26, "HSE06, relaxed": 0.6}}, "repeats": [{"method": "Exact exchange with RPA correlation in our DFT code, on r²SCAN's orbitals, with a screening cutoff of 200 eV and at the same k-point and structures. The program warns of so coarse a mesh, but in one InGaZnO₄ cell a 2×2×2 one moved a level and two barriers by under 0.01 eV (about 1% of a barrier). The gap and the edge are G₀W₀'s, on r²SCAN, with a 2×2×2 mesh and a screening cutoff of 100 eV, and the images' correction is r²SCAN's.", "cell's_gap_eV": 3.2, "level_(+1/−1)_from_the_conduction_edge_eV": -0.34}], "notes": ["At charge −1, a start whose charge was trapped further off, and so doesn't count as this defect's, lay 0.2 eV lower in the search.", "At charge −1, a start in which the vacancy or its H went to another place or bonding lay 0.4 eV lower in the search.", "In HISS, the other charge is the stable one after that hop."], "note_on_the_runs": "A run of rough relaxations has up to four, with the time of all and the steps of the longest.", "run_times": ["rough r²SCAN relaxations of a search, in our DFT code, 32 runs (168 atoms): 55 to 740 s each on 8 vCPUs (AMD EPYC, Intel Xeon).", "relaxations with a learned potential, and not DFT, 2 runs (168 atoms): 5 to 6 s each on one shared H100.", "rough r²SCAN relaxations of a search, in our DFT code, 18 runs (168 atoms): 198 to 1,745 s each on 4 vCPUs (AMD EPYC, Intel Xeon).", "r²SCAN relaxation and single point, in our DFT code, 4 runs (168 atoms): 210 to 339 s each on 8 vCPUs (AMD EPYC).", "single points in HSE06, DD-PBE0, HISS, with the search for lower states, in our DFT code, 3 runs (168 atoms): 41 to 44 s each on one H200.", "HSE06 relaxation and single point, in our DFT code, 3 runs (168 atoms): 24 to 28 s each on one H200.", "r²SCAN force constants by finite differences, in our DFT code, 3 runs (168 atoms): 210 to 223 s each on 8 vCPUs (AMD EPYC).", "single points in HSE06, DD-PBE0, HISS, with the search for lower states, in our DFT code (168 atoms): 166 s on one H100.", "HSE06 relaxation and single point, in our DFT code (168 atoms): 63 s on one H100.", "the molecule O₂ in each method, in our DFT code (2 atoms): 68 s on one H200.", "the molecule H₂ in each method, in our DFT code (2 atoms): 68 s on one H200.", "single point with r²SCAN, then GW, in our DFT code (168 atoms): 41 s on one H200.", "single point with r²SCAN, then the RPA, in our DFT code, 2 runs (168 atoms): 84 to 85 s each on one H200.", "single points in r²SCAN, HSE06, DD-PBE0, HISS, with the search for lower states, in our DFT code (168 atoms): 141 s on one H200.", "single points in HSE06, with the search for lower states, in our DFT code (168 atoms): 35 s on one H200."]}